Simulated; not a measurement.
{"formula": "Y2GeTaN5", "space_group": "Cmc2_1", "property": "spin–orbit splittings at the band edges", "method": {"name": "r²SCAN with spin–orbit coupling", "program": "dft", "known_error": "In our tests on 11 semiconductors with no atom heavier than tellurium, r²SCAN's split-off energies were typically 5% under the measured ones (in Carrier and Wei, arXiv:cond-mat/0403409), while its gaps are usually too narrow, and its spin splittings have had only one test against measurement (Sakano et al., arXiv:1205.3005)."}, "notes": ["The bands, and so the gap, were made self-consistent with spin–orbit coupling, with no atom moved.", "Coordinates of k are in the reciprocal axes of the conventional cell."], "caution": "Some of these results are doubtful; see the notes after them.", "structure": {"cell": {"a": 3.16, "b": 13.604, "c": 10.119}, "sites": [["Y", "4a", 0, 0.1177, 0], ["Y", "4a", 0, 0.1297, 0.4322], ["Ge", "4a", 0, 0.4918, 0.2387], ["Ta", "4a", 0, 0.2249, 0.7072], ["N", "4a", 0, 0.0587, 0.6672], ["N", "4a", 0, 0.2854, 0.0694], ["N", "4a", 0, 0.2959, 0.342], ["N", "4a", 0, 0.3705, 0.7017], ["N", "4a", 0, 0.4998, 0.4209]], "relaxed_in": "r²SCAN", "starting_structure": "a calculated one from the Alexandria database"}, "values": {"r²SCAN_gap_without_the_coupling_eV": 0.62, "r²SCAN_gap_with_the_coupling_eV": 0.62, "valence_top_at": "near k = (0, 0.04, 0)", "conduction_bottom_at": "zone-boundary point k = (0, 1, 0)", "valence_spin_splitting_meV": 4, "valence_spin_splitting_coefficient_α_eV_Å": 0.1, "conduction_spin_splitting_meV": 0, "conduction_spin_splitting_coefficient_α_eV_Å": "under 0.05"}, "ground_state": {"method": "r²SCAN", "program": "dft", "energy_above_hull_meV_per_atom": 0, "magnetic_order": "none"}, "notes_on_the_results": {"notes": ["r²SCAN's gap with the coupling, 0.62 eV, is well under HSE06's with spin–orbit coupling, 1.14, which can make the spin splittings many times too large.", "Without the coupling, neither edge is a threefold level that lies clear of the other bands, so no split-off energy is given.", "Spins at the valence edge: the band's two branches lie 3.9 meV apart. The edge lies 0.019 Å⁻¹ from Γ, where time reversal makes them meet, and 1.1 meV higher than the band there. Near Γ they part by 2αk, with a linear coefficient α of 0.10 eV Å along [0 1 0], under 0.05 along [1 0 0], and next to nothing at right angles to both. The spins mix Rashba's pattern with Dresselhaus's. Their component along any one axis makes up at most 88% of their squared length, with each direction of k weighted by its splitting squared. Rashba's pattern makes up 18% of the spins' squared length, with the same weights.", "Spins at the conduction edge: the band's two branches lie within 1 meV of each other. Near the zone-boundary point k = (0, 1, 0) they have no splitting that is linear in k, or one with a coefficient under 0.05 eV Å. The fit gives about 0.036, which is too small to be resolved here.", "The remaining notes are on the crystal's structure and ground state.", "At its size, the gap in r²SCAN is typically 20 to 40% too narrow, by our tests, and can be under half the real one."]}, "run_times": {"this_property": ["r²SCAN+SOC single point with band energies (18 atoms, 80 k-points, with a search for the band edges over many further k-points): 64 s on 16 vCPUs (AMD EPYC)."]}}